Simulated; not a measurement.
{"formula": "Ho2CuGe4O12", "space_group": "P-1", "property": "lattice thermal conductivity", "of": {"temperature_K": 600}, "method": {"name": "the phonons' Boltzmann equation with three-phonon, four-phonon and isotope scattering but none by spins, and wave-like tunnelling between branches, on forces from r²SCAN", "program": "Our DFT code, phono3py 4.13 and FourPhonon 1.3, with our own scripts for the force constants", "known_error": "In our test of r²SCAN near 300 K on 7 crystals with such strongly damped phonons, it was typically a factor of 1.4 from the measured value, and mostly too low. None of those was a metal or a magnet, or held hydrogen."}, "notes": ["The conductivity is a mean over directions, for the perfect lattice as it is at 0 K, whether or not that survives to this temperature.", "The force constants were fitted to the forces in 142 randomly displaced supercells, with Born charges found by perturbation theory in our DFT code with PBEsol+U, on the crystal as relaxed in that, with a U of 7 eV on Cu.", "The forces are those of the ferromagnetic state that was calculated, at 0 K. Heat that the spins carry is left out, and so is their scattering of phonons. That scattering would lower the lattice's part, above all where the spins are disordered. In our test at 300 K, MnF₂, MnO and MnTe, and NiO and Fe₂O₃ with a U, came out at 0.7 to 1.4 times their measured conductivities, but Cr₂O₃ at 3.4 times.", "The strongest bonds set the cubic forces' share, which says little of a loosely held atom.", "The carriers' medians are weighted by the heat that each mode carries, and that of the free path needn't be the product of the other two. These medians follow whichever modes still carry the heat, so more scattering can raise them.", "Branches are counted from the lowest at each wavevector.", "The phonons' mesh has 315 wavevectors, and a listed mode's share of the heat is that of all its equivalent wavevectors together. The modes nearest Γ also stand for the longer waves that the mesh misses, so their shares, and those of the lowest frequencies, depend on the mesh. The four-phonon rates are sampled at random, so the lifetime and share of a mode that is scattered mostly that way can be far off.", "Tunnelling between branches is in the conductivity, and is left out of the shares of the heat and of the medians.", "The 4f levels of Ho, which scatter phonons and hold heat in a real crystal, are left out.", "An element's sites are numbered in the order in which the structure lists them.", "The heat capacity and the diffusivity too are the vibrations' alone.", "Wavevectors q are in the reciprocal axes of the conventional cell.", "Our tests of these vibrations against measurement had no crystal with a partly filled 4f shell in the core.", "The remaining notes are on the crystal's structure and ground state.", "Ho is calculated as trivalent, with its 4f electrons held in the core, so their moment and levels are left out. Its PAW file is pslibrary's, regenerated with an added f projector that was set by agreement with VASP.", "r²SCAN can choose the wrong magnetic order, or give one to a crystal that really has none."], "caution": "Some of these results are doubtful; see the notes after them.", "structure": {"cell": {"a": 4.922, "b": 7.168, "c": 7.874, "alpha": 66.52, "beta": 87.27, "gamma": 77.44}, "sites": [["Ho", "2i", 0.0471, 0.7687, 0.453], ["Cu", "1a", 0, 0, 0], ["Ge", "2i", 0.42, 0.3823, 0.7941], ["Ge", "2i", 0.4611, 0.1654, 0.2238], ["O", "2i", 0.2174, 0.4229, 0.6042], ["O", "2i", 0.2268, 0.065, 0.3895], ["O", "2i", 0.2479, 0.0093, 0.7969], ["O", "2i", 0.2525, 0.7735, 0.1931], ["O", "2i", 0.2669, 0.3038, 0.0103], ["O", "2i", 0.4111, 0.6565, 0.7129]], "relaxed_in": "r²SCAN", "starting_structure": "a measured one from the Crystallography Open Database"}, "values": {"conductivity_W_per_m_K": 2.2, "conductivity_by_axis_W_per_m_K": {"a": 2.1, "b": 2.2, "c": 2.0}, "principal_conductivities_W_per_m_K": [1.9, 2.2, 2.4], "isotopically_pure_conductivity_W_per_m_K": 2.2, "conductivity_in_100_nm_grains_W_per_m_K": 1.9, "conductivity_by_axis_within_one_100_nm_grain_W_per_m_K": {"a": 1.8, "b": 1.9, "c": 1.8}, "frequency_below_which_heat_is_carried_in_100_nm_grains_cm-1": {"50%": 60, "90%": 265}, "percent_of_heat_by_the_lowest_three_branches_in_100_nm_grains": 67, "lattice_thermal_diffusivity_mm2_per_s": 0.75, "isochoric_heat_capacity_MJ_per_m3_K": 2.88, "heat_carriers": {"median_free_path_nm": 13, "median_speed_km_per_s": 2.6, "median_lifetime_ps": 4.4, "percent_of_heat_capacity_that_carries_half_the_heat": 0.64}, "frequency_below_which_heat_is_carried_cm-1": {"50%": 53, "90%": 235}, "percent_of_heat_by_frequency_cm-1": {"0 to 50": 48, "50 to 100": 28, "100 to 150": 8, "150 to 200": 4, "200 to 250": 3, "250 to 300": 3, "300 to 350": 1, "over 350": 5}, "percent_of_heat_by_branch": {"1": 23, "2": 30, "3": 20, "4": 1, "5": 1, "6": 2, "7 to 57": 22}, "modes_that_carry_the_most_heat": [{"branch": 3, "at": "q = (0, 1/7, 0)", "equivalent_wavevectors": 2, "frequency_cm-1": 44, "speed_km_per_s": 5.8, "lifetime_ps": 12, "percent_of_heat": 4.1}, {"branch": 3, "at": "q = (1/9, 0, 0)", "equivalent_wavevectors": 2, "frequency_cm-1": 40, "speed_km_per_s": 5.2, "lifetime_ps": 13, "percent_of_heat": 4.0}, {"branch": 2, "at": "q = (1/9, 0, 0)", "equivalent_wavevectors": 2, "frequency_cm-1": 25, "speed_km_per_s": 3.2, "lifetime_ps": 24, "percent_of_heat": 2.8}, {"branch": 2, "at": "q = (0, 0, 1/5)", "equivalent_wavevectors": 2, "frequency_cm-1": 29, "speed_km_per_s": 3.0, "lifetime_ps": 23, "percent_of_heat": 2.8}, {"branch": 3, "at": "q = (0, 1/7, 1/5)", "equivalent_wavevectors": 2, "frequency_cm-1": 45, "speed_km_per_s": 5.1, "lifetime_ps": 6.3, "percent_of_heat": 2.1}, {"branch": 2, "at": "q = (0, 1/7, 0)", "equivalent_wavevectors": 2, "frequency_cm-1": 25, "speed_km_per_s": 3.3, "lifetime_ps": 17, "percent_of_heat": 1.9}, {"branch": 2, "at": "q = (0, 1/7, 1/5)", "equivalent_wavevectors": 2, "frequency_cm-1": 30, "speed_km_per_s": 3.4, "lifetime_ps": 13, "percent_of_heat": 1.9}, {"branch": 1, "at": "q = (1/9, 1/7, 0)", "equivalent_wavevectors": 2, "frequency_cm-1": 25, "speed_km_per_s": 2.6, "lifetime_ps": 23, "percent_of_heat": 1.7}], "heat_capacity_weighted_anharmonic_linewidth_percent_of_frequency": 4.6, "cubic_forces_at_classical_thermal_displacements_percent_of_harmonic": 21, "four_phonon_percent_of_heat_carrying_phonons_scattering": 23, "tunnelling_percent_of_conductivity": 26}, "ground_state": {"method": "r²SCAN", "program": "our DFT code", "energy_above_hull_meV_per_atom": 27, "magnetic_order_without_4f_moments": "ferromagnetic", "kind_of_order_is_decided_in_this_method": false}, "notes_on_the_results": {"notes": ["The direction of the lowest principal value lies 46° from b.", "The conductivity would be 25% higher without four-phonon scattering, and unchanged in the relaxation-time approximation.", "Our own correction for the longest sound waves, which phono3py's mesh samples poorly, gives 12% of the conductivity.", "The grains' walls are taken to scatter every phonon. The conductivity in grains includes 0.56 W/(m K) of tunnelling, which was calculated again with the walls' scattering added to the modes' widths. The values by axis within one grain include tunnelling.", "Tunnelling isn't calculated again for the mean values without four-phonon scattering and with one isotope of each element, but is held at 0.56 W/(m K).", "By the fitted force constants, the lowest optical mode at Γ is 77 cm⁻¹, with 46% of its kinetic energy on Ho, 33% on Ge (20% on Ge1 and 13% on Ge2) and 21% on O; and the lowest mode of the waves that double the cell, at q = (0, 1/2, 0), is 43 cm⁻¹, with 41% of its kinetic energy on Ho, 28% on Ge (15% on Ge2 and 13% on Ge1), 21% on O and 10% on Cu. A mode can be low because its atoms are heavy, so these shares needn't show which atom is held most loosely.", "At 600 K its phonons are strongly damped. Heat then also shifts their frequencies, which is left out, and can change the value by a third or more.", "A separate calculation of its harmonic spectrum, by frozen waves, found no imaginary mode at its own wavevectors.", "The remaining notes are on the crystal's structure and ground state.", "The magnetic order is undecided, since the lowest states are too close to rank with confidence.", "The gap depends on the order: in r²SCAN and on the same k-points, another state, with opposed spins and no net moment, has a gap that is 0.08 eV wider.", "Without a U, the gap in r²SCAN of a compound with moments on an open d shell can be several times too narrow."]}, "run_times": {"this_property": ["Drawing of randomly displaced supercells: 3 s on 4 vCPUs (AMD EPYC).", "Our DFT code, r²SCAN single point, 146 runs (spin-polarised): from 17 s (57 atoms, 2×2×2 k-mesh) to 2.0 min (95 atoms, 18 k-points) on 16 vCPUs (AMD EPYC), summing to 1.7 h.", "Our DFT code, PBEsol+U single point, 4 runs (19 atoms, spin-polarised): from 15 s (24 k-points, light settings) to 34 s (45 k-points) on 4 vCPUs (AMD EPYC), summing to 94 s.", "Our DFT code, PBEsol+U single point (19 atoms, 160 k-points, spin-polarised): 38 s on 16 vCPUs (AMD EPYC).", "Our DFT code, PBEsol+U search for the lowest filling of the orbitals, 2 runs (19 atoms, 12 k-points, spin-polarised, light settings): 12 s each on 4 vCPUs (AMD EPYC).", "Our DFT code, PBEsol+U relaxation (19 atoms, 45 k-points, spin-polarised, 9 steps): 1.7 min on 16 vCPUs (AMD EPYC).", "Our DFT code, PBEsol+U single point with band energies, 3 runs (19 atoms, 160 k-points, spin-polarised): from 43 s (bands at 15 k-points) to 53 s (bands at 66 k-points) on 16 vCPUs (AMD EPYC), summing to 2.5 min.", "Our DFT code, PBEsol+U DFPT permittivity and Born charges with their ground state (19 atoms, 72 k-points, 288-point k-mesh for the field's response in a reduced basis, spin-polarised): 4.5 min on 32 vCPUs (AMD EPYC).", "phono3py and FourPhonon, phonon Boltzmann transport with three-phonon scattering and randomly sampled four-phonon processes, after a fit of force constants to given forces (19 atoms, 315 three-phonon q-points): 13 min on 16 vCPUs (AMD EPYC).", "Together these used 34 vCPU-hours."]}}